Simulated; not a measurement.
{"material": "amorphous SiO₂/largely crystalline HfO₂ with an oxide layer of 75% Sc and 25% Ag", "family": "dipole layers between amorphous silica and largely crystalline hafnia", "design": {"dopant": "Sc", "codopant": "Ag", "share": 25}, "added_cations_1e14_per_cm2": {"Ag": 1.81, "Sc": 5.44}, "method": "Learned potentials made this structure. NEP89 quenched the two films, and PET-MAD relaxed them, and then, with every mass set to 25 u, melted the middle of the stack at 5000 K, held it at 3200 K for 4.5 ps, cooled it to 1400 K in 9 ps and then to 100 K, and relaxed it. r²SCAN at 500 eV (PAW, Γ point, dipole correction) then relaxed it for up to 12 steps, towards 0.12 eV/Å. Atoms tagged 0 stayed where the potentials put them, and those tagged 2 moved as one body. The undoped stacks' and crystalline oxides' values were calculated beforehand in the DFT code, with the same PAW files. A threshold shift is the vacuum step of a blank, which is the same stack with a layer of HfO₂, less this stack's.", "check_against_measurements": "This method missed its check: for six elements, differences between mean shifts were 0.32 V off, where 0.25 was allowed and predicting no change gives 0.44. That supports a large change's direction, and not its size. The other quantities are unchecked. No measured shift was compared for Ag. Measured with Sc alone, in other stacks: −0.05 V for a whole film of its oxide, with fixed charge taken out (Adachi et al., ECS Transactions 11(4), 157, 2007).", "limits": "There is no silicon channel, gate metal or fixed charge, and the layer was put at the interface by hand. The potentials have no explicit long-range electrostatics. PET-MAD's energies favour large dipoles more than r²SCAN's do, so it probably exaggerates differences between layers. The slab's free faces can set its gap. The melt's height is fixed by an assumed volume for each oxide, which the added thickness mostly repeats.", "note": "This is one small glass. Its step scatters from glass to glass by 0.6 to 1.2 V, depending on the layer, so only the mean of many is a prediction. A state's shares are as the DFT code divides it among the atoms, and another division would give other shares.", "zero_of_the_shifts": "The blank only adds HfO₂ to HfO₂, which should shift nothing, yet its vacuum step lies 0.26 ± 0.05 V from that of the stack with no layer, for an unknown cause. So the zero of these shifts is unsure by about that much, and those from the blank were mostly more negative than the measured ones.", "threshold_shift_of_all_cells_V": {"mean": -0.388, "standard_error": 0.074, "cells": 125, "mean_from_the_stack_with_no_layer": -0.122}, "r2SCAN": {"vacuum_step_hafnia_less_silica_eV": -0.545, "slab_gap_eV": 3.335, "highest_filled_state_shares": {"Si": 0.02, "O": 0.41, "Hf": 0.0, "Sc": 0.0, "Ag": 0.57}, "lowest_empty_state_shares": {"Si": 0.07, "O": 0.45, "Hf": 0.01, "Sc": 0.01, "Ag": 0.45}, "threshold_shift_V": -1.233, "largest_force_left_eV_per_angstrom": 0.217, "dopants": {"Ag": {"effective_coordination_number": 2.51, "oxygen_bond_angstrom": 2.241, "share_of_its_oxygens_on_Si": 1.0, "share_of_its_oxygens_on_Hf": 0.2}, "Sc": {"effective_coordination_number": 4.63, "oxygen_bond_angstrom": 2.051, "share_of_its_oxygens_on_Si": 0.3, "share_of_its_oxygens_on_Hf": 0.65}}, "Si_O_Si_bridges": 43, "oxygens_on_one_Si": 10, "O_O_bonds": 0}, "structure_from_the_learned_potentials": {"cell_angstrom": [10.5, 10.5, 29.0], "elements": "Si O O Si O O O O O O O O O O Si O O O O Si O Si O Si O O O Si O O Si O Si Si O O O O O Si O O Si Si Si Si Si O O O O O O Si Si O O O Si Si Si Si O O O O O O Si Si O O O O O Hf O O Hf Hf O O O Hf Hf O Hf O Hf O O Hf O O O O O O O O O O Hf Hf O Hf O Hf Hf Hf O O Hf O O O O O O O O Hf O O O O O O Hf O O Hf O Hf Hf O Hf O Hf Hf Hf O O O O Sc O Ag O Sc Ag O Sc Sc O Sc O O Sc O O O", "tags": "011000001100101101111111010100100110011011101011111001101100001100000110122221121212221222111222221221211121111121112211121121211222111122212122111111111111111111", "positions_angstrom": [[5.218, 5.362, 8.201], [8.052, 10.057, 15.238], [10.207, 2.069, 9.557], [4.324, 3.213, 6.312], [1.137, 1.319, 6.128], [6.629, 0.207, 6.33], [0.399, 10.289, 8.282], [4.559, 6.758, 7.642], [1.886, 2.928, 10.774], [4.734, 2.236, 16.328], [2.836, 3.386, 5.67], [2.194, 7.564, 6.858], [1.062, 8.365, 10.021], [7.838, 1.337, 8.447], [1.003, 3.058, 9.434], [8.985, 6.155, 10.321], [4.456, 1.588, 6.44], [9.207, 9.338, 10.233], [5.637, 6.515, 12.083], [9.523, 10.439, 14.592], [5.35, 5.44, 9.773], [4.517, 9.734, 9.629], [4.099, 0.27, 10.797], [7.027, 2.552, 12.176], [0.028, 6.51, 5.709], [9.522, 9.983, 12.981], [10.154, 7.907, 7.863], [9.02, 8.925, 11.83], [5.563, 3.87, 5.436], [4.366, 4.037, 7.734], [3.928, 9.483, 14.041], [4.326, 9.26, 6.489], [7.028, 4.199, 6.138], [9.39, 4.99, 9.305], [9.931, 7.61, 12.183], [3.38, 8.829, 8.854], [7.637, 2.713, 6.346], [5.464, 8.618, 10.358], [3.526, 4.96, 11.6], [1.472, 2.885, 6.406], [3.916, 2.578, 12.134], [7.437, 8.578, 12.065], [5.902, 8.152, 11.841], [0.607, 7.782, 6.539], [2.685, 3.57, 12.048], [0.201, 0.11, 6.66], [9.382, 6.076, 11.942], [6.118, 3.903, 11.769], [10.46, 3.854, 15.389], [8.07, 3.019, 13.268], [4.966, 8.758, 12.999], [1.792, 2.91, 7.998], [9.182, 0.542, 6.349], [5.161, 5.12, 11.326], [8.571, 2.202, 9.592], [9.522, 5.233, 7.759], [8.318, 3.793, 9.458], [1.895, 3.666, 13.444], [10.381, 8.952, 9.095], [7.81, 1.194, 6.846], [5.103, 0.162, 6.882], [3.623, 8.076, 7.428], [0.458, 4.581, 9.578], [7.858, 1.819, 10.973], [5.194, 0.178, 8.49], [0.514, 9.245, 5.825], [6.644, 5.122, 7.433], [0.252, 3.848, 5.933], [9.777, 5.136, 6.172], [4.424, 1.087, 12.172], [3.542, 0.371, 13.306], [8.309, 4.967, 5.45], [3.534, 9.106, 19.875], [5.391, 8.326, 21.74], [5.392, 5.607, 21.555], [1.895, 6.861, 23.137], [1.894, 5.608, 21.555], [5.404, 4.835, 17.555], [9.071, 8.452, 19.389], [5.389, 1.606, 23.128], [1.628, 8.486, 17.54], [3.64, 0.313, 23.493], [0.788, 6.082, 14.762], [7.14, 9.443, 22.026], [0.142, 4.198, 22.043], [1.889, 3.081, 21.746], [1.305, 7.823, 15.608], [7.138, 2.753, 23.563], [8.888, 1.606, 23.131], [8.891, 3.084, 21.75], [2.354, 0.842, 17.966], [5.989, 0.488, 16.41], [3.73, 3.839, 19.611], [7.14, 8.007, 23.559], [1.885, 0.357, 21.542], [8.895, 5.612, 21.561], [8.888, 0.359, 21.542], [1.893, 8.328, 21.739], [8.391, 6.913, 18.207], [0.139, 2.752, 23.564], [5.39, 0.355, 21.541], [10.341, 4.825, 12.187], [3.641, 4.196, 22.035], [0.57, 10.409, 17.704], [0.164, 4.219, 19.881], [3.675, 2.195, 18.064], [3.643, 8.009, 23.558], [1.787, 4.752, 18.827], [9.629, 5.567, 16.143], [8.994, 5.289, 19.323], [7.223, 9.151, 19.963], [0.006, 6.969, 19.742], [5.392, 6.859, 23.138], [9.184, 9.479, 17.758], [5.126, 4.887, 14.875], [5.175, 0.723, 18.341], [7.138, 0.311, 23.498], [3.644, 5.564, 23.51], [7.768, 4.87, 15.446], [5.308, 7.284, 18.564], [0.713, 5.667, 17.422], [3.642, 9.444, 22.022], [6.417, 9.314, 17.382], [6.415, 7.328, 15.484], [7.142, 5.564, 23.516], [3.003, 6.311, 19.177], [8.892, 8.33, 21.748], [0.366, 9.516, 19.73], [5.433, 9.311, 19.144], [5.392, 3.08, 21.744], [0.149, 5.565, 23.518], [1.888, 1.606, 23.13], [4.669, 9.856, 15.403], [1.856, 7.956, 19.482], [6.185, 3.758, 16.11], [9.646, 7.531, 15.769], [0.143, 9.446, 22.024], [0.136, 0.311, 23.499], [8.894, 6.863, 23.144], [5.182, 5.486, 19.441], [7.141, 4.198, 22.04], [2.544, 8.644, 14.167], [3.639, 2.753, 23.559], [0.146, 8.009, 23.557], [10.215, 1.612, 17.79], [7.967, 8.39, 16.422], [9.813, 1.525, 14.632], [1.907, 6.394, 10.389], [5.99, 1.316, 12.568], [6.672, 5.961, 14.088], [1.734, 8.712, 12.056], [7.07, 4.754, 19.86], [2.053, 4.715, 15.388], [10.092, 3.307, 13.497], [0.296, 9.838, 15.532], [4.869, 6.631, 16.527], [8.904, 4.231, 17.642], [3.004, 6.544, 15.946], [9.271, 2.525, 16.48], [8.134, 5.964, 12.894], [2.466, 3.665, 17.241], [7.298, 2.044, 16.329]]}, "structure_after_r2SCAN": {"cell_angstrom": [10.5, 10.5, 29.0], "elements": "Si O O Si O O O O O O O O O O Si O O O O Si O Si O Si O O O Si O O Si O Si Si O O O O O Si O O Si Si Si Si Si O O O O O O Si Si O O O Si Si Si Si O O O O O O Si Si O O O O O Hf O O Hf Hf O O O Hf Hf O Hf O Hf O O Hf O O O O O O O O O O Hf Hf O Hf O Hf Hf Hf O O Hf O O O O O O O O Hf O O O O O O Hf O O Hf O Hf Hf O Hf O Hf Hf Hf O O O O Sc O Ag O Sc Ag O Sc Sc O Sc O O Sc O O O", "tags": "011000001100101101111111010100100110011011101011111001101100001100000110122221121212221222111222221221211121111121112211121121211222111122212122111111111111111111", "positions_angstrom": [[5.218, 5.362, 8.201], [8.143, 9.914, 14.93], [10.222, 2.044, 9.555], [4.324, 3.213, 6.312], [1.137, 1.319, 6.128], [6.629, 0.207, 6.33], [0.399, 10.289, 8.282], [4.559, 6.758, 7.642], [1.911, 2.895, 10.746], [4.259, 2.118, 16.378], [2.836, 3.386, 5.67], [2.194, 7.564, 6.858], [1.074, 8.363, 9.987], [7.838, 1.337, 8.447], [1.005, 3.046, 9.432], [8.835, 6.066, 10.323], [4.456, 1.588, 6.44], [9.144, 9.234, 10.145], [5.666, 6.412, 12.05], [9.608, 10.281, 14.348], [5.346, 5.415, 9.767], [4.535, 9.705, 9.63], [4.089, 0.186, 10.834], [7.05, 2.474, 12.189], [0.028, 6.51, 5.709], [9.658, 9.849, 12.753], [10.154, 7.907, 7.863], [9.014, 8.776, 11.722], [5.563, 3.87, 5.436], [4.366, 4.037, 7.734], [3.838, 9.258, 13.991], [4.326, 9.26, 6.489], [7.028, 4.199, 6.138], [9.353, 4.952, 9.297], [9.91, 7.459, 12.083], [3.38, 8.829, 8.854], [7.637, 2.713, 6.346], [5.472, 8.564, 10.344], [3.546, 4.854, 11.579], [1.472, 2.885, 6.406], [3.889, 2.461, 12.188], [7.442, 8.469, 12.035], [5.906, 8.05, 11.815], [0.607, 7.782, 6.539], [2.697, 3.492, 12.057], [0.201, 0.11, 6.66], [9.3, 5.944, 11.935], [6.156, 3.801, 11.681], [10.195, 3.719, 15.199], [8.037, 2.935, 13.336], [4.964, 8.631, 12.984], [1.792, 2.91, 7.998], [9.182, 0.542, 6.349], [5.17, 5.018, 11.306], [8.589, 2.168, 9.596], [9.522, 5.233, 7.759], [8.304, 3.739, 9.406], [1.833, 3.581, 13.401], [10.381, 8.952, 9.095], [7.81, 1.194, 6.846], [5.103, 0.162, 6.882], [3.623, 8.076, 7.428], [0.438, 4.565, 9.55], [7.948, 1.78, 11.007], [5.194, 0.178, 8.49], [0.514, 9.245, 5.825], [6.644, 5.122, 7.433], [0.252, 3.848, 5.933], [9.777, 5.136, 6.172], [4.442, 0.99, 12.21], [3.651, 0.262, 13.412], [8.309, 4.967, 5.45], [3.458, 8.88, 19.73], [5.261, 7.871, 21.567], [5.263, 5.152, 21.382], [1.765, 6.406, 22.964], [1.764, 5.153, 21.382], [5.059, 4.879, 17.309], [8.975, 7.916, 19.242], [5.259, 1.151, 22.956], [1.514, 8.347, 17.355], [3.51, -0.142, 23.32], [0.617, 5.928, 14.596], [7.01, 8.988, 21.853], [0.012, 3.744, 21.87], [1.759, 2.626, 21.574], [1.154, 7.614, 15.449], [7.008, 2.298, 23.39], [8.758, 1.151, 22.958], [8.761, 2.629, 21.577], [1.883, 0.72, 18.1], [5.453, 0.404, 16.442], [3.541, 3.66, 19.575], [7.01, 7.552, 23.386], [1.755, -0.098, 21.369], [8.765, 5.157, 21.388], [8.758, -0.096, 21.369], [1.763, 7.873, 21.566], [8.35, 6.353, 18.123], [0.009, 2.297, 23.392], [5.26, -0.1, 21.368], [10.245, 4.673, 12.027], [3.511, 3.741, 21.863], [0.256, 10.158, 17.522], [-0.019, 3.788, 19.733], [3.231, 2.059, 18.14], [3.513, 7.554, 23.385], [1.474, 4.762, 18.836], [9.388, 5.384, 16.066], [8.698, 4.659, 19.148], [7.176, 8.753, 19.801], [0.166, 6.521, 19.47], [5.262, 6.404, 22.965], [9.021, 9.012, 17.663], [5.033, 4.437, 14.386], [4.789, 0.566, 18.345], [7.008, -0.144, 23.325], [3.515, 5.109, 23.337], [7.454, 4.637, 15.524], [5.23, 7.181, 18.533], [0.613, 5.486, 17.133], [3.512, 8.989, 21.849], [6.284, 9.306, 17.298], [6.248, 7.152, 15.401], [7.012, 5.11, 23.343], [2.943, 6.162, 19.05], [8.762, 7.875, 21.575], [0.154, 9.116, 19.618], [5.369, 9.194, 19.123], [5.262, 2.625, 21.571], [0.019, 5.11, 23.346], [1.758, 1.151, 22.957], [4.381, 9.416, 15.493], [1.787, 7.832, 19.276], [5.745, 3.597, 15.937], [9.424, 7.338, 15.659], [0.013, 8.991, 21.851], [0.007, -0.144, 23.326], [8.764, 6.408, 22.971], [4.948, 5.285, 19.274], [7.011, 3.743, 21.868], [2.437, 8.448, 13.974], [3.509, 2.298, 23.386], [0.016, 7.554, 23.384], [9.65, 1.155, 17.228], [7.8, 8.396, 16.12], [9.919, 1.353, 14.332], [1.793, 6.31, 10.41], [6.016, 1.232, 12.53], [6.563, 5.721, 14.049], [1.704, 8.613, 11.971], [6.803, 4.249, 19.648], [1.811, 4.599, 15.451], [10.142, 3.156, 13.329], [0.272, 9.627, 15.358], [4.678, 6.856, 16.561], [8.827, 3.782, 17.448], [2.882, 6.395, 15.818], [8.842, 2.294, 15.976], [8.167, 5.864, 13.029], [2.154, 3.538, 17.309], [6.808, 1.817, 16.015]]}, "run_times": ["melt and quench of 2 cells with the learned potential PET-MAD, 64 runs (162 atoms): 1,986 to 4,595 s each on 4 vCPUs (AMD EPYC, Intel Xeon).", "r²SCAN relaxation, 125 runs (162 atoms): 136 to 668 s each on 16 vCPUs (AMD EPYC, Intel Xeon).", "HSE06 single point, 4 runs (162 atoms): 524 to 683 s each on 16 vCPUs (AMD EPYC)."]}